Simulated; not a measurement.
{"formula": "Nb", "space_group": "P6/mmm", "property": "electric field gradients and quadrupole couplings", "method": {"name": "r²SCAN", "program": "dft", "known_error": "In our tests on 74 crystals, 83 quadrupole couplings of various elements lay typically 10% from the measured ones, and within 25% four times in five, though small ones can be far off."}, "notes": ["The gradients are for atoms at rest. Vzz is the tensor's principal value of largest size. A coupling is the size of eQVzz/h, for the isotope's tabulated quadrupole moment Q (Stone, IAEA, INDC(NDS)-0833, 2021). A site's number counts its element's sites in the structure's order."], "caution": "The crystal's structure or ground state is in some doubt; see the notes after the results.", "structure": {"cell": {"a": 4.886, "c": 2.664}, "sites": [["Nb", "1a", 0, 0, 0], ["Nb", "2d", "1/3", "2/3", 0.5]], "relaxed_in": "r²SCAN", "starting_structure": "a calculated one from the Alexandria database"}, "values": {"sites": {"Nb1": {"Vzz_1e21_V_per_m2": 6.24, "asymmetry": 0.0, "Vzz_axis": "along c (towards a neighbouring Nb)", "isotope": "93Nb", "quadrupole_coupling_size_MHz": 48.3, "highest_NQR_line_MHz": 8.05}, "Nb2": {"Vzz_1e21_V_per_m2": 4.25, "asymmetry": 0.0, "Vzz_axis": "along c (towards a neighbouring Nb)", "isotope": "93Nb", "quadrupole_coupling_size_MHz": 32.9, "highest_NQR_line_MHz": 5.48}}}, "ground_state": {"method": "r²SCAN", "program": "dft", "energy_above_hull_meV_per_atom": 189, "magnetic_order": "none"}, "notes_on_the_results": {"notes": ["By Löwdin's projections, Nb1's d orbitals hold 4.24 electrons, and dxy + dx²−y² − (dxz + dyz)/2 − dz² is −0.15, with z along the axis of Vzz; Nb2's d orbitals hold 4.38 electrons, and dxy + dx²−y² − (dxz + dyz)/2 − dz² is −0.16, with z along the axis of Vzz. These counts move charge from anions to cations, so they compare only between sites with like neighbours, and to about 0.03 electron. A positive imbalance makes Vzz more positive, but uneven p orbitals, which aren't counted, often outweigh it.", "The remaining notes are on the crystal's structure and ground state.", "Another structure of this formula, a measured one (COD 9008546) in space group Im-3m, lies 189 meV per atom below the crystal."]}, "run_times": {"this_property": ["r²SCAN single point with electric field gradients (3 atoms, 22,218 k-points): 5 s on 16 vCPUs (AMD EPYC).", "r²SCAN single point with electric field gradients (3 atoms, 8,959 k-points): 15 s on 4 vCPUs (Intel Xeon).", "r²SCAN single point (3 atoms, 4,900 k-points): 14 s on 4 vCPUs (Intel Xeon).", "Together these used 3.3 vCPU-minutes."]}}